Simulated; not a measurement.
{"formula": "VOF2", "space_group": "C2", "property": "refractive index and optical absorption", "method": {"name": "r²SCAN+U by independent particles, moved to HSE06's gap, without excitons, local fields, phonons or spin–orbit coupling", "program": "dft", "known_error": "We have no test on magnets, and in our tests on 54 other crystals with direct gaps over 1.2 eV, it missed the refractive index measured below the gap by 3% on average."}, "notes": ["The onsets share the error of HSE06's gap. In our tests on seven magnetic oxides of Ti or V, HSE06's gap was 0.9 to 2.2 eV wider than the measured one.", "Coordinates of k are in the reciprocal axes of the conventional cell.", "The remaining notes are on the crystal's structure and ground state.", "In our tests on five chlorides and bromides, the gap in r²SCAN with a U was up to 1.5 eV too narrow. We have tested no fluoride, whose gap may be several eV too narrow.", "r²SCAN+U can choose the wrong magnetic order, or give one to a crystal that really has none.", "A U can give moments to a compound with one d electron that really has none, as it does the metal SrVO₃, and VO₂, whose ions really pair."], "caution": "Some of these results are doubtful; see the notes after them.", "structure": {"cell": {"a": 22.572, "b": 5.09, "c": 5.312, "beta": 101.2}, "sites": [["V", "4c", 0.081, 0, 0.1266], ["V", "4c", 0.0853, 0.4887, 0.6225], ["V", "4c", 0.2486, 0.4994, 0.7305], ["O", "4c", 0.0697, 0.8231, 0.364], ["O", "4c", 0.0981, 0.2425, 0.8148], ["O", "4c", 0.2367, 0.2592, 0.5209], ["F", "2a", 0, 0.1342, 0], ["F", "2b", 0, 0.4265, 0.5], ["F", "4c", 0.0624, 0.7398, 0.8588], ["F", "4c", 0.1019, 0.3252, 0.3139], ["F", "4c", 0.1662, 0.926, 0.1538], ["F", "4c", 0.1664, 0.6302, 0.6818], ["F", "4c", 0.2342, 0.3114, 0.0264]], "relaxed_in": "r²SCAN+U (U = 1 eV on V)", "starting_structure": "a calculated one from the Materials Project"}, "values": {"refractive_index_at_long_wavelengths": 1.83, "electronic_permittivity": 3.35, "refractive_index_at_589_nm": 1.88, "refractive_index_at_589_nm_by_polarisation": {"nearly perpendicular to the bc plane": 1.66, "at 3° from c": 1.98, "along b": 1.99}, "birefringence_at_long_wavelengths": 0.289, "birefringence_at_589_nm": 0.331, "abbe_number": 20, "onset_of_direct_absorption_at_1_per_μm_eV": 3.6, "onset_above_band_gap_eV": 0.65, "onset_of_direct_absorption_at_10_per_μm_eV": 3.77, "direct_absorption_at_589_nm_per_μm": 0, "efficiency_of_an_ideal_solar_cell_0.5_μm_thick_by_direct_absorption_percent": 2.0}, "ground_state": {"method": "r²SCAN+U", "program": "dft", "energy_above_hull_meV_per_atom": 21, "magnetic_order": "ferrimagnetic", "kind_of_order_is_decided_in_this_method": false}, "notes_on_the_results": {"notes": ["Every transition is moved up by 1.65 eV, which makes the least direct gap 2.96 eV, as in HSE06. That is also its band gap, to within 0.02 eV.", "The transition across r²SCAN+U's least direct gap, at a point near k = (1.13, 0, −0.17), is forbidden or nearly so: its Kane energy 2|p|²/m is under 0.01 eV. No transition at that point up to 3.0 eV higher has a mean Kane energy of 1 eV.", "Direct absorption that is under 1 per μm, but can still matter in a thick piece, begins at the least direct gap of 2.96 eV.", "Some polarisation reaches 1 per μm at 3.26 eV, and at 3.74 eV all of them do, a spread of 0.48 eV. The first polarisation lies along b and the last nearly perpendicular to the bc plane, 90° apart. In between, the strongest absorption falls back to 1.4 per μm, at 3.57 eV.", "Up to 10 eV, the mean ε₂, smoothed by 0.1 eV, has peaks of 1.8 at 4.0 eV, 0.63 at 4.8 eV, 6.0 at 6.6 eV and 4.6 at 7.6 eV.", "Sunlight (AM1.5G) offers 2.1 mA/cm² above the band gap of 2.95 eV, of which a film 500 nm thick on a mirror, with no reflection at its front, absorbs 0.8. With only the radiative loss of a perfect absorber with that gap, a film's efficiency would be 2.0%. That is as uncertain as the absorption near the edge.", "The shift exceeds the gap that it corrects, so the strength of the absorption near the edge is uncertain. Where that absorption is strong, the index is uncertain too, even at long wavelengths. In a magnet one shift for all transitions is crude, and those within an ion's own shell, which colour many such crystals, are missing.", "The remaining notes are on the crystal's structure and ground state.", "The crystal lies 21 meV per atom above another structure of this formula, one from our own calculations in space group Cc.", "The magnetic order is undecided, since the lowest states are too close to rank with confidence."]}, "run_times": {"this_property": ["HSE06 single point with band energies (24 atoms, 25 k-points, bands at 9 k-points, spin-polarised): 43 s on 16 vCPUs (AMD EPYC).", "r²SCAN+U single point with independent-particle optics (24 atoms, 160 k-points, 197 bands, k·p interpolation between the k-points, spin-polarised): 2.4 min on 16 vCPUs (AMD EPYC).", "r²SCAN+U single point with independent-particle optics (24 atoms, 160 k-points, 1 k-point for the optics, 61 empty bands, spin-polarised): 63 s on 16 vCPUs (AMD EPYC).", "Together these used 67 vCPU-minutes."]}}